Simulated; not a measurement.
{"formula": "MnAl2O4", "space_group": "Fd-3m", "property": "relaxed structure and ground state", "method": {"name": "r²SCAN", "program": "VASP 6.6.1", "in_general": "The crystal is relaxed with density functional theory in VASP, a plane-wave PAW code, using r²SCAN, a meta-GGA functional, with spin. DFT starts from a learned potential's guess (PET-MAD or PET-OMat) where that lies near the starting structure, and from the starting structure too where the guess goes far. A few collinear magnetic orders are tried wherever a moment survives, and the relaxation keeps the starting symmetry unless such an order lowers it. All this is at 0 K, for perfectly ordered crystals, without zero-point energy, spin–orbit coupling, a Hubbard U or long-range dispersion forces. VASP gives the energies, forces and stresses, and our own optimiser moves the atoms and the cell, with the stress corrected for the finite cutoff."}, "structure": {"origin_choice": 2, "cell": {"a": 8.192}, "sites": [["Mn", "8a", 0.125, 0.125, 0.125], ["Al", "16d", 0.5, 0.5, 0.5], ["O", "32e", 0.2663, 0.2663, 0.2663]], "relaxed_in": "r²SCAN", "starting_structure": "a calculated one from the Materials Project", "before_relaxation": {"space_group": "Fd-3m", "origin_choice": 2, "cell": {"a": 8.187}, "sites": [["Mn", "8a", 0.125, 0.125, 0.125], ["Al", "16d", 0.5, 0.5, 0.5], ["O", "32e", 0.2664, 0.2664, 0.2664]]}}, "values": {"volume_Å3_per_atom": 9.82, "density_g_per_cm3": 4.18, "formation_energy_eV_per_atom": -2.949, "cohesive_energy_eV_per_atom": 6.04, "band_gap_eV": 3.23, "least_direct_gap_eV": 3.23, "magnetic_order": "antiferromagnetic", "net_spin_moment_μB_per_formula_unit": 0.0, "largest_atomic_spin_moment_μB": 3.95}, "notes_on_the_results": {"notes": ["Relaxed MnAl₂O₄: space group Fd-3m, 14 atoms in the primitive cell, 9.82 Å³ per atom, 4.18 g/cm³", "Neighbours: Mn has 4 O at 2.01 Å [MnO₄ tetrahedron]. Al has 6 O at 1.92 Å [AlO₆ octahedron, angles 82 to 98°]. O has 3 Al at 1.92 Å and 1 Mn at 2.01 Å. The shortest Al–Al distance is 2.90 Å, Mn–Al 3.40 Å and Mn–Mn 3.55 Å.", "Formation energy: −2.949 eV per atom, from antiferromagnetic δ-Mn (space group Im-3m, lower in r²SCAN than its usual form), fcc Al (space group Fm-3m) and O₂ molecules.", "Magnetism: antiferromagnetic, with no net moment. Spins are opposed in all of the Mn–Mn pairs at 3.55 Å. The spins form alternating (100) layers, 2.0 Å apart. The moments within atomic spheres, whose radii are about 0.4 of each atom's shortest bond and so grow with it, are Mn ±3.95, O ±0.05 μB.", "This is the lowest state found from five collinear starts. On the structure relaxed from parallel spins, rougher runs with fewer k-points give the states these energies in meV per Mn, by the share of Mn–Mn pairs that are opposed: this order (all at 3.55 Å), −41; 3/4 at 3.55 Å, −33; half at 3.55 Å, −24; 1/4 at 3.55 Å, −13.2; parallel, 0. With the full k-points, and relaxed only where that promised a gain, this state lies 41 meV per Mn below parallel spins. This order promised next to none, so its structure is the one to which the parallel start relaxed.", "Band gap (r²SCAN): 3.23 eV, direct, at Γ."]}, "run_times": {"this_calculation": ["VASP, r²SCAN single point, 9 runs (spin-polarised): from 89 s (14 atoms, 3×3×3 k-mesh, light settings) to 14 min (28 atoms, 32 k-points, light settings) on 4 vCPUs (AMD EPYC), summing to 48 min.", "The learned potential PET-OMat, finite-difference Hessian to precondition DFT's relaxation (14 atoms): 11 s on 4 vCPUs (AMD EPYC).", "VASP, r²SCAN relaxation (14 atoms, 4×4×4 k-mesh, spin-polarised, 2 steps): 2.3 min on 16 vCPUs (AMD EPYC).", "VASP, r²SCAN single point with band energies (14 atoms, 5×5×5 k-mesh, bands at 41 k-points, spin-polarised): 11 min on 4 vCPUs (AMD EPYC).", "Together these used 4.6 vCPU-hours."]}}